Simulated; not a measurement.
{"formula": "Zn2TeSe", "space_group": "P3m1", "property": "lattice thermal conductivity", "of": {"temperature_K": 600}, "method": {"name": "the phonons' Boltzmann equation with three-phonon, four-phonon and isotope scattering, and wave-like tunnelling between branches, on forces from r²SCAN+rVV10", "program": "The DFT code, phono3py 4.13 and FourPhonon 1.3, with our own scripts for the force constants", "known_error": "In our tests near 300 K, some in PBEsol, crystals that were too anharmonic for this method or had imaginary modes came out at 0.3 to 4 times the measured value."}, "notes": ["Te and Se are ordered here on sites with like surroundings, over which a real sample may mix them at random. The conductivity is the ordered model's. Scattering by disorder is left out, so the disordered alloy's may be several times lower, above all where it mixes unlike masses.", "An element's sites are numbered in the order in which the structure lists them.", "Wavevectors q are in the reciprocal axes of the conventional cell.", "The values leave out spin–orbit coupling.", "The remaining notes are on the crystal's structure and ground state.", "Without spin–orbit coupling, a narrow gap in r²SCAN+rVV10 of a compound of Sb, Te, Hg or Tl can be too wide as well as too narrow.", "With spin–orbit coupling a gap in r²SCAN+rVV10 is usually too narrow, so it needn't be nearer the real one than the gap without."], "caution": "Some of these results are doubtful; see the notes after them.", "structure": {"cell": {"a": 4.139, "c": 6.809}, "sites": [["Zn", "1a", 0, 0, 0], ["Zn", "1b", "1/3", "2/3", 0.4679], ["Te", "1a", 0, 0, 0.613], ["Se", "1b", "1/3", "2/3", 0.1092]], "relaxed_in": "r²SCAN+rVV10", "starting_structure": "a calculated one from the Alexandria database"}, "values": {"conductivity_W_per_m_K": null}, "ground_state": {"method": "r²SCAN+rVV10", "program": "dft", "energy_above_hull_meV_per_atom": 36, "magnetic_order": "none"}, "notes_on_the_results": {"notes": ["The conductivity isn't settled, since in displacements as large as thermal motion's at 600 K the cubic forces are 30.6% of the harmonic ones, and we trust force constants of the lattice at rest only up to 30%. Its phonons' widths are on average 2.8% of their frequencies. The fitted force constants give no imaginary phonon.", "The solution itself came to 4.89 W/(m K), as a mean over directions. That and the figures below may be far off, and count as no values. In our tests, crystals that were too anharmonic mostly came out at 0.4 to 0.9 times their measured conductivities, but CuI at 4 times. The force constants were fitted to the forces in 150 randomly displaced supercells, with Born charges found by perturbation theory with r²SCAN.", "By direction, the solution came to 4.99 W/(m K) in the plane of a and b, and 4.68 along c.", "The heat capacity is 1.62 MJ/(m³ K). In displacements as large as classical thermal motion's, the cubic forces are 31% of the harmonic ones. The strongest bonds set that figure, which says little of a loosely held atom. Over all the modes, most of which carry little heat, the phonons' widths are on average 2.8% of their frequencies, and would be 1.3% without four-phonon scattering. Four-phonon collisions make 29% of the scattering of those that carry the heat.", "Half of the heat is carried by phonons below 42 cm⁻¹, and nine tenths below 84, in a spectrum that reaches 238. Half is carried by free paths of over 41 nm, in modes that hold 1.7% of the heat capacity. Half is carried by phonons that are faster than 2.0 km/s, and half by those that live longer than 20 ps. These medians follow whichever modes still carry the heat, so more scattering can raise them.", "By frequency, in steps of 20 cm⁻¹ from zero, the shares of the heat are 14, 33, 26, 16, 6 and 2%, with 4% above 120. By branch, counted from the lowest at each wavevector, the first 6 carry 28, 29, 18, 8, 14 and 2%, and the other 6 together 1%.", "These are the 8 modes with the largest shares of the heat on this mesh of 3,971 wavevectors, each with its number of equivalent wavevectors, its frequency, speed and lifetime, and their joint share: branch 3 at q = (1/19, 0, 0), ×6, 20 cm⁻¹, 4.1 km/s, 83 ps, 3.4%; branch 1 at q = (1/19, 0, 0), ×6, 10 cm⁻¹, 2.0 km/s, 260 ps, 2.5%; branch 3 at q = (0, 1/19, 1/11), ×6, 27 cm⁻¹, 4.0 km/s, 61 ps, 2.0%; branch 3 at q = (1/19, 0, 1/11), ×6, 26 cm⁻¹, 3.9 km/s, 56 ps, 1.8%; branch 2 at q = (1/19, 0, 0), ×6, 10 cm⁻¹, 2.1 km/s, 150 ps, 1.6%; branch 2 at q = (1/19, 0, 1/11), ×6, 16 cm⁻¹, 2.5 km/s, 120 ps, 1.5%; branch 2 at q = (1/19, 1/19, 1/11), ×12, 21 cm⁻¹, 2.2 km/s, 77 ps, 1.3%; branch 3 at q = (1/19, 1/19, 1/11), ×12, 38 cm⁻¹, 3.7 km/s, 27 ps, 1.2%. The modes nearest Γ also stand for the longer waves that the mesh misses, so their shares, and those of the lowest frequencies, depend on the mesh. The four-phonon rates are sampled at random, so the lifetime and share of a mode that is scattered mostly that way can be far off.", "It would be 48% higher without four-phonon scattering, 2% higher with one isotope of each element, and 2% lower by relaxation times, which treat every collision as resisting the flow. Tunnelling between modes gives 2% of it, or 0.09 W/(m K), which is left out of the shares of the heat above. Our own correction for the longest sound waves, which phono3py's mesh samples poorly, gives 8% of the conductivity. In grains of 100 nm, whose walls scatter every phonon, it is 3.15 W/(m K), or 64% as much. Of the heat in those grains, tunnelling aside, half is carried below 53 cm⁻¹ and nine tenths below 94, and the lowest three branches carry 66%. With the bulk crystal's tunnelling, the conductivity within such a grain is 3.32 W/(m K) along a, 3.32 along b and 2.81 along c.", "By the fitted force constants, the lowest optical mode at Γ is 46 cm⁻¹, moving the atoms mostly perpendicular to c, with 46% of its kinetic energy on Zn (30% on Zn1 and 16% on Zn2), 27% on Se and 27% on Te; and the lowest mode of the waves that double the cell, at A, is 35 cm⁻¹, moving the atoms mostly perpendicular to c, with 62% of its kinetic energy on Te and 36% on Zn (34% on Zn2). Under 40 cm⁻¹ the fit can be off by tens of cm⁻¹, and can hide a weak instability.", "A separate calculation of its harmonic spectrum, by frozen waves, found no imaginary mode at its own wavevectors.", "The remaining notes are on the crystal's structure and ground state.", "Another structure of this formula, one from Alexandria in space group I-42d, lies 22 meV per atom below the crystal."]}, "run_times": {"this_property": ["Drawing of randomly displaced supercells: 2 s on 4 vCPUs (Intel Xeon).", "r²SCAN+rVV10 single point, 56 runs: from 9 s (32 atoms, 2×2×2 k-mesh) to 27 s (24 atoms, 18 k-points) on 16 vCPUs, summing to 12 min.", "r²SCAN+rVV10 single point, 98 runs: from 8 s (16 atoms, 2×2×2 k-mesh) to 27 s (24 atoms, 12 k-points) on 4 vCPUs (AMD EPYC), summing to 31 min.", "r²SCAN DFPT permittivity and Born charges with their ground state (4 atoms, 288 k-points, 972-point k-mesh for the density and further k-points of its own for the field's response): 58 s on 4 vCPUs (AMD EPYC).", "phono3py and FourPhonon, phonon Boltzmann transport with three-phonon scattering and randomly sampled four-phonon processes, after a fit of force constants to given forces (4 atoms, 3,971 three-phonon q-points): 4.9 min on 16 vCPUs (AMD EPYC).", "Together these used 6.7 vCPU-hours."]}}